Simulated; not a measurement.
{"formula": "SnP2Se3S3", "space_group": "R3", "property": "phonon spectrum", "method": {"name": "harmonic phonons by finite displacements in r²SCAN+rVV10", "program": "The DFT code for the forces and phonopy 4.13 for the dynamical matrices, with our own scripts for the force constants, their interpolation and the sums", "known_error": "In our tests of r²SCAN on insulators without moments, the highest optical frequency at Γ, without any longitudinal shift, was typically 1.3% from the measured one (91 crystals) and the entropy at 298 K 1.2% (62), with nine in ten within about 6 and 4%, but one soft polar mode was 30% too low. Those tests had phonopy's usual interpolation, and not this one, which hasn't been tested against measurement. It's least sure for the softest sound waves, which it can make too stiff or too soft, and so for the displacements, above all in layers, chains or molecules."}, "notes": ["The force constants are from frozen waves at 4 distinct wavevectors, on a superlattice that is at least 12 Å across.", "The LO–TO splitting is from Born charges and ε∞ found by perturbation theory with r²SCAN.", "The optical frequencies at Γ are without the shift of the longitudinal modes.", "The sums over the modes are given whether or not the crystal survives to each temperature, and leave out anharmonicity and thermal expansion.", "An instability between the calculated wavevectors could be missed, as could a weak one to a uniform strain.", "The Debye temperature is that of a Debye spectrum with the same mean frequency, and can lie far from the usual one, which rests on the sound waves.", "Wavevectors q are in the reciprocal axes of the conventional cell.", "The values leave out spin–orbit coupling."], "caution": "Some of these results are doubtful; see the notes after them.", "values": {"has_imaginary_modes": false, "highest_frequency_cm-1": 571, "optical_frequencies_at_gamma_cm-1": [66, 66, 80, 111, 111, 112, 131, 131, 148, 167, 167, 188, 195, 195, 236, 270, 270, 323, 399, 452, 452, 516, 544, 544], "highest_longitudinal_frequency_at_gamma_cm-1": 558, "frequencies_at_zone_boundary_cm-1": {"q = (0, 0, 3/2)": [23, 23, 47, 62, 62, 77, 110, 110, 116, 132, 132, 144, 164, 164, 188, 196, 196, 237, 270, 270, 327, 399, 451, 451, 517, 544, 544], "q = (1/2, 0, 1/2)": [45, 52, 63, 72, 81, 85, 112, 115, 120, 124, 135, 142, 167, 182, 184, 196, 201, 236, 265, 274, 308, 396, 457, 470, 515, 551, 571], "q = (0, 1/2, 1)": [47, 53, 65, 71, 80, 86, 110, 114, 121, 126, 131, 143, 166, 181, 183, 197, 199, 236, 265, 274, 308, 396, 459, 467, 515, 551, 569]}, "dispersion_cm-1": {"(ζ, 0, 0)": {"ζ = 0": [0, 0, 0, 66, 67, 80, 111, 112, 117, 131, 138, 148, 167, 173, 188, 195, 202, 236, 270, 274, 323, 399, 452, 459, 516, 544, 558], "ζ = 3/4*": [40, 46, 62, 67, 69, 78, 109, 113, 120, 132, 137, 140, 165, 175, 186, 196, 199, 236, 267, 273, 316, 397, 455, 462, 516, 548, 560], "ζ = 3/2": [47, 53, 65, 71, 80, 86, 110, 114, 121, 126, 131, 143, 166, 181, 183, 197, 199, 236, 265, 274, 308, 396, 459, 467, 515, 551, 569]}, "(ζ, ζ, 0)": {"ζ = 0": [0, 0, 0, 66, 67, 80, 111, 112, 117, 131, 138, 148, 167, 173, 188, 195, 202, 236, 270, 274, 323, 399, 452, 459, 516, 544, 558], "ζ = 1/3*": [48, 59, 67, 72, 81, 86, 106, 113, 126, 129, 132, 136, 170, 181, 183, 196, 201, 236, 267, 273, 306, 396, 462, 466, 515, 556, 567], "ζ = 1/2": [47, 53, 65, 71, 80, 86, 110, 114, 121, 126, 131, 143, 166, 181, 183, 197, 199, 236, 265, 274, 308, 396, 459, 467, 515, 551, 569]}, "(0, 0, ζ)": {"ζ = 0": [0, 0, 0, 66, 66, 81, 111, 111, 113, 131, 131, 148, 167, 167, 188, 195, 195, 237, 270, 270, 328, 400, 452, 452, 517, 544, 544], "ζ = 3/4*": [16, 16, 33, 64, 65, 79, 109, 112, 114, 131, 132, 146, 166, 166, 188, 195, 196, 237, 269, 270, 327, 400, 451, 452, 517, 543, 544], "ζ = 3/2": [23, 23, 47, 62, 62, 77, 110, 110, 116, 132, 132, 144, 164, 164, 188, 196, 196, 237, 270, 270, 327, 399, 451, 451, 517, 544, 544]}}, "density_of_states": {"bin_width_cm-1": 40, "percent_of_modes": [2, 16, 13, 14, 17, 5, 7, 3, 0, 4, 0, 7, 4, 4, 3]}, "mean_frequency_cm-1": 225, "mean_frequency_by_element_cm-1": {"Sn": 125, "P": 388, "Se": 138, "S": 238}, "debye_temperature_of_the_mean_frequency_K": 432, "widest_gap_cm-1": 68, "branch_groups": [{"branches": 6, "range_cm-1": [0, 88], "kinetic_energy_percent": {"Se": 62, "Sn": 21, "S": 12}}, {"branches": 6, "range_cm-1": [105, 148], "kinetic_energy_percent": {"S": 44, "Se": 31, "Sn": 15, "P": 11}}, {"branches": 3, "range_cm-1": [164, 188], "kinetic_energy_percent": {"Se": 66, "Sn": 16, "S": 14}}, {"branches": 2, "range_cm-1": [195, 202], "kinetic_energy_percent": {"S": 53, "P": 20, "Se": 19}}, {"branches": 1, "range_cm-1": [236, 237], "kinetic_energy_percent": {"Se": 55, "S": 31}}, {"branches": 2, "range_cm-1": [265, 274], "kinetic_energy_percent": {"S": 88}}, {"branches": 1, "range_cm-1": [306, 328], "kinetic_energy_percent": {"S": 57, "P": 26, "Se": 11}}, {"branches": 1, "range_cm-1": [396, 400], "kinetic_energy_percent": {"S": 58, "P": 37}}, {"branches": 2, "range_cm-1": [451, 470], "kinetic_energy_percent": {"P": 82, "Se": 17}}, {"branches": 1, "range_cm-1": [515, 517], "kinetic_energy_percent": {"P": 77, "S": 22}}, {"branches": 2, "range_cm-1": [543, 571], "kinetic_energy_percent": {"P": 62, "S": 38}}], "zero_point_energy_meV_per_atom": 41.9, "vibrational_free_energy_meV_per_atom": {"50 K": 41, "100 K": 37, "200 K": 19, "298 K": -8, "600 K": -134, "1000 K": -358}, "vibrational_entropy_J_per_K_mol_atoms": {"50 K": 4.1, "100 K": 11.2, "200 K": 22.8, "298 K": 31.1, "600 K": 47.3, "1000 K": 59.8}, "isochoric_heat_capacity_J_per_K_mol_atoms": {"50 K": 7.1, "100 K": 13.5, "200 K": 19.5, "298 K": 21.9, "600 K": 24.1, "1000 K": 24.6}, "isochoric_specific_heat_at_298_K_J_per_g_K": 0.384, "mean_on_site_force_constant_N_per_m": {"Sn": 145, "P": 325, "Se": 127, "S": 144}, "rms_displacement_along_one_axis_at_298_K_Å": {"Sn": 0.109, "P": 0.101, "Se": 0.122, "S": 0.12}, "rms_displacement_along_one_axis_at_0_K_Å": {"Sn": 0.04, "P": 0.047, "Se": 0.047, "S": 0.057}, "rms_displacement_by_axis_at_298_K_Å": {"Sn": {"c": 0.13, "perpendicular to c": 0.096}, "P": {"c": 0.116, "perpendicular to c": 0.092}, "Se": {"c": 0.141, "perpendicular to c": 0.111}, "S": {"c": 0.131, "perpendicular to c": 0.114}}}, "structure": {"cell": {"a": 6.201, "c": 19.851}, "sites": [["Sn", "3a", 0, 0, 0], ["P", "3a", 0, 0, 0.2784], ["P", "3a", 0, 0, 0.3908], ["Se", "9b", 0.002, 0.3275, 0.7542], ["S", "9b", 0.0284, 0.6873, 0.917]], "relaxed_in": "r²SCAN+rVV10", "starting_structure": "a calculated one, made by putting other elements into a structure from the Materials Project or the Crystallography Open Database and relaxing it with the learned potential PET-OMat"}, "ground_state": {"method": "r²SCAN+rVV10", "program": "dft", "energy_above_hull_meV_per_atom": 8, "magnetic_order": "none"}, "notes_on_the_results": {"notes": ["For the interpolation, each force constant, apart from the dipoles' part, which is summed by Ewald's method, is shared among its pair's periodic images, with weights that fall as the seventh power of their distance, and the shares are then adjusted to meet Born and Huang's conditions of rotational invariance and zero stress. That leaves the modes at the superlattice's own wavevectors as they were calculated.", "The zone's boundary is listed only where a wave doubles the cell. The softest mode there has 47% of its kinetic energy on Se, 26% on Sn, 15% on S and 12% on P, and moves the atoms mostly perpendicular to c.", "The displacements are rough, since they rest on long waves that slide layers, chains or molecules past one another.", "The dispersion's lines are in the reciprocal axes of the conventional cell, and run from Γ up to the wave that doubles the primitive cell. A point with * is interpolated, which is least sure for the lowest branches, and can make a real mode imaginary, or an imaginary one real. At ζ = 0 the longitudinal modes have their shift for that direction.", "The remaining notes are on the crystal's structure and ground state.", "At its size, the gap in r²SCAN+rVV10 is typically 20 to 40% too narrow, by our tests, and can be under half the real one."]}, "run_times": {"this_property": ["r²SCAN+rVV10 single point (9 atoms, 128 k-points): 20 s on 4 vCPUs (AMD EPYC).", "r²SCAN+rVV10 single point, 81 runs: from 8 s (9 atoms, 128 k-points) to 21 s (18 atoms, 64 k-points) on 16 vCPUs (AMD EPYC), summing to 20 min.", "r²SCAN DFPT permittivity and Born charges with their ground state (9 atoms, 100 k-points, further k-points of its own for the field's response): 6.2 min on 4 vCPUs (AMD EPYC 7R32).", "phonopy, phonon spectrum and thermal properties from given force constants (9 atoms): 3 s on 4 vCPUs (AMD EPYC).", "phonopy, phonon spectrum and thermal properties from given force constants (9 atoms): 18 s on 1 vCPU (Intel Xeon).", "phonopy, phonon density of states from given force constants (9 atoms): 7 s on 1 vCPU (Intel Xeon).", "phonopy, phonon dispersion from given force constants (9 atoms): 1 s on 1 vCPU (Intel Xeon).", "Together these used 5.7 vCPU-hours."]}}